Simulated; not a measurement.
{"formula": "LaRhGe3", "space_group": "I4mm", "property": "relaxed structure and formation energy", "method": {"name": "r²SCAN", "program": "dft", "known_error": "On alloys and other crystals with few anions or none in our tests, it missed measured formation enthalpies by 0.05 eV per atom and volumes by 1.5% on average."}, "notes": ["A learned potential took the relaxation's first steps, and DFT finished it. No distortion of lower symmetry was looked for, except any that an order of spins or orbitals brings, so the crystal may be unstable against one.", "The hull is built from a list of measured and predicted phases of these elements, in the same method. Most of those were relaxed by a learned potential and then loosely by DFT, which in a few left the potential's cell as it was.", "In our tests the cohesive energies of 22 transition metals missed by 0.4 eV per atom on average, and a compound carries its elements' errors in proportion.", "The states at the Fermi level are averaged over about 0.1 eV.", "A label such as Ge1 counts that element's sites, in the structure's order.", "The formation energy is relative to double hcp La, fcc Rh and diamond Ge.", "Our list of phases has no other structure of this formula, so none was compared."], "values": {"formation_energy_eV_per_atom": -0.799, "energy_above_hull_meV_per_atom": 0, "cohesive_energy_eV_per_atom": 5.0, "band_gap_eV": 0.0, "states_at_fermi_level_per_eV_per_atom": 0.31, "unenhanced_sommerfeld_coefficient_mJ_per_K2_per_mol_of_atoms": 0.73, "density_g_per_cm3": 7.69, "volume_Å3_per_atom": 19.85, "magnetic_order": "none", "dimensions_of_bonding": 3, "is_polar": true, "nearest_neighbours_Å": {"Rh–Ge": 2.41, "La–Ge": 3.24}, "neighbours": {"La": "12 Ge (4 at 3.24, 4 at 3.27 and 4 at 3.45 Å) and 5 Rh (1 at 3.43 and 4 at 3.53 Å)", "Rh": "5 Ge (1 at 2.41 and 4 at 2.45 Å) and 5 La (1 at 3.43 and 4 at 3.53 Å)", "Ge1": "1 Rh at 2.41 Å, 4 Ge at 2.73 Å and 4 La at 3.24 Å", "Ge2": "2 Rh at 2.45 Å (130° apart), 2 Ge at 2.73 Å and 4 La (2 at 3.27 and 2 at 3.45 Å) [4 more Ge at 3.14 Å]"}, "lowest_mixture_of_other_formulas": [{"formula": "LaRhGe2", "space_group": "Cmcm", "share_of_atoms": 0.8, "formation_energy_eV_per_atom": -0.931, "structure_is_from": "the Materials Project"}, {"formula": "Ge", "share_of_atoms": 0.2}], "energy_above_that_mixture_meV_per_atom": -54}, "measured": ["The measured Debye temperature is 341 K, from the low-temperature heat capacity, on a single crystal (Oudah et al., arXiv:2311.11402, 2023).", "Another published value of the Debye temperature is 296 K, from the low-temperature heat capacity, on a polycrystal (Maurya et al., arXiv:1503.00936, 2015).", "The measured electron–phonon coupling is 0.34, by McMillan's formula from the critical temperature, on a single crystal (Oudah et al., arXiv:2311.11402, 2023).", "The measured superconducting critical temperature is 0.39 K, by heat capacity, on a single crystal (Oudah et al., arXiv:2311.11402, 2023).", "The measured Sommerfeld coefficient is 4.92 mJ/K² per mole of formula units, by heat capacity, on a single crystal (Oudah et al., arXiv:2311.11402, 2023).", "Measured: Sommerfeld coefficient 0.984 mJ/(K² mol of atoms) (by heat capacity, on a single crystal)."], "structure": {"cell": {"a": 4.44, "c": 10.072}, "sites": [["La", "2a", 0, 0, 0], ["Rh", "2a", 0, 0, 0.3404], ["Ge", "2a", 0, 0, 0.5799], ["Ge", "4b", 0, 0.5, 0.238]], "relaxed_in": "r²SCAN", "before_relaxation": {"source": "a calculated one from the Materials Project", "space_group": "I4mm", "cell": {"a": 4.432, "c": 10.101}, "sites": [["La", "2a", 0, 0, 0], ["Rh", "2a", 0, 0, 0.3398], ["Ge", "2a", 0, 0, 0.5783], ["Ge", "4b", 0, 0.5, 0.2368]]}}, "notes_on_the_results": {"notes": ["The relaxed crystal is itself among the listed phases, one from the Materials Project, and the Materials Project or the COD lists a sample in its space group.", "No lower state came from starting with parallel or opposed spins."]}, "run_times": {"relaxation_and_ground_state": ["r²SCAN single point, 11 runs: from 5 s (5 atoms, 400 k-points, light settings) to 96 s (10 atoms, 216 k-points, spin-polarised, light settings) on 4 vCPUs, summing to 4.1 min.", "r²SCAN single point (10 atoms, 256 k-points, spin-polarised, light settings): 34 s on 16 vCPUs (AMD EPYC).", "r²SCAN relaxation (5 atoms, 400 k-points, 5 steps): 29 s on 4 vCPUs (AMD EPYC).", "r²SCAN single point with band energies (5 atoms, 512 k-points, bands at 199 k-points): 21 s on 4 vCPUs (AMD EPYC).", "Together these used 29 vCPU-minutes."]}}